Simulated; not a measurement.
{"step": "Ru(acac)* + O* → Ru(CH3C(O)CHC(CH2)O)* + OH*", "abbreviations": {"acac": "acetylacetonate, C5H7O2"}, "face": "Ru(0001)", "about": "Part of a network of reactions for the thermal atomic layer deposition of Ru on itself. The slab was cut from the crystal at rev-vdW-DF2's lattice (a = 2.711, c = 4.276 Å), and is 6.4 Å thick, with its lowest 50% of atoms held. In rev-vdW-DF2's tests of this slab with Cl, CO and an adatom, a finer k-mesh than the energies' moved an energy of adsorption by up to 0.01 eV (0.5%), a wider cell (where the site was the same) by 0.01 eV (0.6%), and more held layers by 0.07 eV (3.3%), where the percentages are of those energies' mean size.", "method": "Plane-wave PAW DFT in our DFT code. rev-vdW-DF2 made the structures and vibrations, from starts that learned potentials proposed, and r²SCAN+rVV10, optB88-vdW and RPBE are single points on those structures. optB88-vdW is close kin to rev-vdW-DF2, so their agreement shows little, and RPBE has no dispersion, so it binds large fragments too weakly. A star marks what is adsorbed. Each fragment is alone in its cell on a clean face, where a film that grows is crowded and rough. Energies are electronic, with no zero-point energy unless they say so. The slab is Ru64, with its lowest 32 atoms held, in a cell of 1.02 nm² by 27.5 Å, with a dipole correction. Its k-mesh is 2×2 shifted for structures and 3×3 shifted for energies, which are extrapolated from a Gaussian smearing of 0.2 eV. Each energy had a search for lower electronic states. rev-vdW-DF2's also tested for a magnet, and the other methods have spin only where it found one. Wavenumbers are with the slab held still, so by the reduced mass the stretch of a bond to one of its atoms is too low, by up to about half where that atom is much the lighter. Reactants and products are each at their lowest found, and apart, from runs that aren't among those timed here. Atoms count as bonded within 1.22 times the sum of their covalent radii plus 0.1 Å, and hollows of different stacking aren't told apart.", "search": "The learned potential PET-MAD began 18 scans and 40 guesses with the bonds half made, and refined the lowest, which it also tried at 24 other places. Another learned potential climbed from 32 copies of the lowest tops. DFT tried 4 of the lowest paths, and a lower one may exist. Moves between sites and conformers are taken to be faster than the step. One calculator jumped between all these structures, which is the likely cause of any warning on its trajectory's energy.", "known_errors": ["Against 15 barriers of small molecules on Ru, Rh, Ir and NiAl, derived from measurements (three are those of functionals that match molecular beams, one of them RPBE), the mean absolute error was 0.41 eV (46% of the mean size) in rev-vdW-DF2, 0.50 (55%) in r²SCAN+rVV10, 0.35 (39%) in optB88-vdW and 0.16 (18%) in RPBE. On average rev-vdW-DF2 put the 7 from the gas 0.56 eV (77%) too low, the 5 splittings on the surface 0.29 eV (31%) too low and the 3 recombinations 0.28 eV (22%) too high. In rev-vdW-DF2, 29 differences between them of over 0.2 eV (0.87 on average) were 58% off, and 86% had the right sign. So rev-vdW-DF2 missed our pass mark (0.2 eV and 25%, with differences under 50% off and 85% right in sign). RPBE met it. Trends between faces are barely tested. No measured case had a halogen, a precursor or a large ligand, or was on Mo or a silicide.", "In all 26 whole reactions that were checked against tabulated enthalpies (of metal halides, carbonyls and RuO₄), all four methods put the way from the gaseous precursor to the film too far uphill, by a mean 1.6 to 1.9 eV a molecule (47% to 57% of the mean size). Their spread doesn't show this error, and how it's shared among the steps is unknown.", "A random 162 steps were searched again on PET-MAD alone, about three times as hard and from another seed. In rev-vdW-DF2 its top was over 0.1 eV lower (about 14% of a typical barrier) in 24, and that much higher in 11. Only 10 of the lower ones were converged saddles that lead to the products, and those were at most 0.5 eV lower.", "As a test of the program alone, VASP made r²SCAN+rVV10 single points on the same structures for 1099 steps of smaller fragments without spin. Its barriers differed from our DFT code's by a mean 0.004 eV (0.6% of their mean size), and by at most 0.03."], "outcome": "The top is a saddle that was converged on DFT's forces, with a negative curvature along its mode. DFT relaxations from its two sides gave the structures before and after it. Those could stop at 0.05 eV/Å, so either may be a shelf and no true minimum.", "top_above_the_reactants_eV": {"rev-vdW-DF2": 1.34, "r²SCAN+rVV10": 1.37, "optB88-vdW": 1.4, "RPBE": 1.51, "range": "0.17 eV, 12% of their mean size (0.06 eV without RPBE)"}, "reaction_energy_eV": {"rev-vdW-DF2": 0.01, "r²SCAN+rVV10": -0.1, "optB88-vdW": 0.13, "RPBE": 0.78, "range": "0.88 eV, 345% of their mean size (0.23 eV without RPBE)", "signs": "differ"}, "rates": {"about": "By transition-state theory, at kT/h over the highest in free energy of the top and the two sides, with no tunnelling, diffusion or count of equivalent paths. Where two fragments meet, a constant is per site, and is to be multiplied by both coverages. The adsorbate's atoms vibrate harmonically on a rigid slab, with imaginary modes and those under 50 cm⁻¹ raised to that, which understates the entropy of what is loosely bound.", "°C": [200, 300, 400], "forward": {"rev-vdW-DF2_zero_point_change_to_the_top_eV": -0.16, "rev-vdW-DF2_prefactor_over_the_top_at_300_°C_per_s": "1.0e+12", "log10_rate_constant_per_s": {"rev-vdW-DF2": [-0.7, 1.6, 3.1], "r²SCAN+rVV10": [-0.9, 1.3, 3.0], "optB88-vdW": [-1.3, 1.0, 2.7], "RPBE": [-2.4, 0.1, 1.9], "range": [1.7, 1.5, 1.2], "range_without_RPBE": [0.6, 0.6, 0.4]}}, "backward": {"rev-vdW-DF2_zero_point_change_to_the_top_eV": -0.09, "rev-vdW-DF2_prefactor_over_the_top_at_300_°C_per_s": "7.5e+12", "log10_rate_constant_per_s": {"rev-vdW-DF2": [-0.3, 2.0, 3.6], "r²SCAN+rVV10": [-1.9, 0.7, 2.5], "optB88-vdW": [0.3, 2.5, 4.1], "RPBE": [6.1, 7.3, 8.1], "range": [8.0, 6.6, 5.6], "range_without_RPBE": [2.2, 1.8, 1.6]}}}, "in_rev-vdW-DF2": {"apart": {"Ru(acac)*": "Ru to 3 Ru; O to 1 Ru", "O*": "O to 3 Ru", "Ru(CH3C(O)CHC(CH2)O)*": "Ru to 3 Ru; C to 1 Ru (×2); O to 1 Ru", "OH*": "O to 3 Ru"}, "along_the_path": {"before": {"eV_against_the_top_on_the_structures_mesh": -1.25, "parting_C11–H14_Å": 1.11, "forming_H14–O16_Å": 3.61, "bonded": "Ru to 3 Ru; O to 1 Ru; O to 3 Ru"}, "top": {"eV_against_the_top_on_the_structures_mesh": 0.0, "parting_C11–H14_Å": 1.55, "forming_H14–O16_Å": 1.13, "bonded": "Ru to 3 Ru; O to 1 Ru; O to 3 Ru"}, "after": {"eV_against_the_top_on_the_structures_mesh": -0.76, "parting_C11–H14_Å": 3.23, "forming_H14–O16_Å": 0.98, "bonded": "Ru to 3 Ru; C to 1 Ru; O to 1 Ru; O to 3 Ru"}}, "at_the_top": {"bonds_to_the_slab_Å": {"Ru1–Ru(s)": [2.34, 2.36, 2.6], "O15–Ru(s)": [2.22], "O16–Ru(s)": [2.08, 2.09, 2.34]}, "own_bonds_Å": {"C2–C6": 1.5, "Ru1–O7": 1.99, "C6–O7": 1.31, "C6–C8": 1.38, "C8–C10": 1.43, "C10–C11": 1.41, "Ru1–O15": 2.02, "C10–O15": 1.34}, "bader_charge_e": -0.88, "bader_charges_e": {"Ru1": 0.55, "C2": 0.03, "C6": 0.66, "O7": -1.07, "C8": -0.03, "C10": 0.58, "C11": -0.17, "O15": -1.06, "O16": -0.99}, "work_function_eV": {"clean": 5.3, "with_it": 4.37}, "d_band_centre_of_the_bonded_atoms_when_clean_eV": -1.46, "largest_move_of_a_slab_atom_Å": 0.16, "wavenumbers_cm-1": "787i 34 44 96 99 117 138 156 168 180 197 260 284 287 313 414 445 463 505 543 574 601 668 680 770 903 922 943 983 1011 1016 1112 1161 1224 1280 1349 1355 1388 1419 1425 1474 1547 2883 2951 3007 3053 3074 3105", "structure_Å": "Ru1 0.00 0.00 1.78; C2 -0.17 1.38 5.81; H3 -0.99 1.56 6.52; H4 0.34 2.32 5.59; H5 0.57 0.71 6.29; C6 -0.65 0.75 4.54; O7 0.31 0.54 3.67; C8 -2.00 0.48 4.35; H9 -2.68 0.78 5.13; C10 -2.59 -0.18 3.23; C11 -3.98 -0.24 3.04; H12 -4.62 -0.04 3.90; H13 -4.36 -1.04 2.38; H14 -4.21 1.08 2.27; O15 -1.79 -0.76 2.32; O16 -4.36 1.92 1.52; Ru(s) 1.21 -1.04 0.04; Ru(s) -0.27 1.53 0.04; Ru(s) -1.71 -1.00 0.11; Ru(s) -5.70 1.38 0.02; Ru(s) -3.03 1.42 -0.02; Ru(s) -4.34 3.73 0.03"}}, "run_times": ["a search for a fragment's poses with the learned potential PET-MAD (79 atoms): 396 s on 16 vCPUs (Intel Xeon).", "a search for a step's saddles with the learned potential PET-MAD (80 atoms): 1,270 s on 16 vCPUs (AMD EPYC).", "rev-vdW-DF2 search for a saddle and its ends in our DFT code, with the learned potential PET-MAD choosing the steps, 2 runs (80 atoms): 538 to 1,593 s each on 16 vCPUs (AMD EPYC).", "rev-vdW-DF2 relaxation of a slab in our DFT code (64 atoms): 29 s on 16 vCPUs (AMD EPYC).", "rev-vdW-DF2 single point on a slab in our DFT code, with a search for lower electronic states, 3 runs (64 to 80 atoms): 17 to 410 s each on 16 vCPUs (AMD EPYC).", "r²SCAN+rVV10 single point on a slab in our DFT code, with a search for lower electronic states, 2 runs (64 to 80 atoms): 163 to 195 s each on 16 vCPUs (AMD EPYC).", "optB88-vdW single point on a slab in our DFT code, with a search for lower electronic states, 2 runs (64 to 80 atoms): 38 to 48 s each on 16 vCPUs (AMD EPYC).", "RPBE single point on a slab in our DFT code, with a search for lower electronic states, 2 runs (64 to 80 atoms): 31 to 47 s each on 16 vCPUs (AMD EPYC).", "searches for saddles and their ends with a learned potential, and not DFT (80 atoms): 21 s on one shared H100.", "rev-vdW-DF2 force constants of an adsorbate by finite differences in our DFT code, 3 runs (80 atoms): 442 to 598 s each on 16 vCPUs (AMD EPYC)."]}